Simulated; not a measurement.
{"formula": "Ca3SiO4Br2", "space_group": "P-1", "property": "large polarons", "method": {"name": "r²SCAN, by Fröhlich's model and Feynman's solution of it, from the band masses, the Born charges and the vibrations at Γ", "program": "dft", "known_error": "In our tests on six simple semiconductors and halides, the electrons' coupling lay within 20% of the value that follows from measurements in five (listed by Devreese, arXiv:cond-mat/0004497) and was half of it in CuCl (whose measured phonon we took from memory), and holes, edges of d or f bands and compounds of Pb, Bi or Po weren't tested."}, "notes": ["Spin–orbit coupling is left out. Where an edge is made of the levels of Br, other than s levels, it can change that carrier's mass severalfold, and the other values change with the mass.", "Masses are in electron masses, at the polar phonons' energy from each band edge, and α is the Fröhlich coupling. The model leaves out short-range forces, which can trap a carrier whatever its α.", "Here k is in the reciprocal vectors of the cell that is given.", "The remaining notes are on the crystal's structure and ground state.", "The gap in r²SCAN is typically 20 to 30% too narrow, by our tests."], "values": {"electron_frohlich_coupling": 3.13, "electron_polaron_binding_meV": 117, "electron_polaron_mass_m_e": 0.8, "hole_frohlich_coupling": null, "hole_polaron_binding_meV": null, "hole_polaron_mass_m_e": null, "mean_longitudinal_polar_phonon_meV": 36}, "structure": {"cell": {"a": 5.962, "b": 7.598, "c": 8.407, "alpha": 103.02, "beta": 104.9, "gamma": 90.15}, "sites": [["Ca", "2i", 0.1231, 0.26, 0.0298], ["Ca", "2i", 0.3172, 0.9232, 0.7003], ["Ca", "2i", 0.321, 0.4252, 0.6988], ["Si", "2i", 0.3782, 0.746, 0.9876], ["O", "2i", 0.2145, 0.9142, 0.9665], ["O", "2i", 0.2169, 0.566, 0.9684], ["O", "2i", 0.3991, 0.2108, 0.8447], ["O", "2i", 0.4902, 0.7053, 0.8231], ["Br", "2i", 0.2055, 0.6011, 0.3963], ["Br", "2i", 0.2116, 0.0971, 0.3994]], "relaxed_in": "r²SCAN", "starting_structure": "a calculated one from the Materials Cloud three-dimensional crystals database, as copied in the data set Massive Atomic Diversity"}, "ground_state": {"method": "r²SCAN", "program": "dft", "energy_above_hull_meV_per_atom": 17, "magnetic_order": "none"}, "notes_on_the_results": {"notes": ["ε∞ is 3.14 and ε₀ is 12.4, and 1/ε∞ − 1/ε₀, as a mean over directions, is 0.234. The longitudinal polar modes that screen most lie between 10 and 115 meV. One mean stands for them only roughly.", "Electrons, at Γ: the conductivity mass is 0.41, and α uses ⟨√m⟩² = 0.41. Summed over the polar modes, α is 3.13, and with a mean phonon of 36 meV the length √(ħ/2mω) is 16.2 Å. The polaron is bound by 117 meV, and its mass is 0.80.", "Holes, at Γ: the conductivity mass is 2.3, and α uses ⟨√m⟩² = 3.2. Summed over the polar modes, α is 8.14, and with a mean phonon of 38 meV the length √(ħ/2mω) is 5.6 Å. The polaron is bound by 379 meV, and its mass is 310. With the band's anisotropy, the coupling adds to the polaron's mass, to first order, as α = 15.10 would in a round band. By direction and band, the masses run from about 0.58 to 32 or more, so one mass stands for them only roughly. The polaron's binding and mass are unsure, since so strongly coupled a carrier may well trap itself and hop, which a large polaron's model doesn't describe. The conductivity mass and the polaron's mass are unsure, since they depend on how the band is interpolated and averaged between the calculated directions. None of these numbers for the holes counts as a value, since in r²SCAN another valley at the zone-boundary point k = (0.5, 0, −0.5), or a flat stretch of the band, lies within 0.05 eV of their edge, and the model leaves that out.", "Each band within 0.12 eV of an edge is calculated out to 0.4 Å⁻¹ from it, and interpolated smoothly between the calculated directions. The conductivity mass is from the carriers' mean squared speed in those bands, by Boltzmann's weights. Their kT is set to two fifths of the phonons' energy, so that a parabolic band's current would be carried at that energy.", "For the coupling and the range of masses, a band is taken as a parabola in each direction, which understates α and the polaron's mass where it flattens further out. Where it doesn't reach the phonons' energy, the parabola is fitted where it comes nearest to that, and is rough. In the coupling, a split-off band counts by its Boltzmann factor at 300 K, or is left out if it's over 0.04 eV away and flat in some direction. A polaron's mass is the conductivity mass times the factor that Feynman's whole solution gives for the ellipsoid that best fits its band.", "The remaining notes are on the crystal's structure and ground state.", "The crystal lies 17 meV per atom above another structure of this formula, one built by analogy with a form of Ca₃SiO₄Cl₂, in space group P2_1/c."]}, "run_times": {"this_property": ["r²SCAN DFPT Γ-point phonons, permittivity and Born charges with their ground state (20 atoms, 36 k-points, further k-points of its own for the field's response): 63 s on 16 vCPUs (AMD EPYC).", "r²SCAN single point with band energies, 4 runs (20 atoms, 36 k-points): from 7 s (bands at 22 k-points) to 19 s (bands at 189 k-points) on 16 vCPUs (AMD EPYC), summing to 45 s.", "Together these used 29 vCPU-minutes."]}}